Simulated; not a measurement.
{"subject": "Diffusion of Zn along the coincidence interface of Cu(111) with Ti-terminated TiN(111)", "series": ["Solutes and the host's own atoms diffusing along the coincidence interface of Cu(111) with Ti-terminated TiN(111), in which the moving element changes", "Diffusion of Zn along interfaces of Cu (fcc), in which the liner or cap changes"], "method": "Plane-wave PAW r²SCAN, at a cutoff of 510 eV, with no spin–orbit coupling, zero-point energy, tunnelling or entropy. The periodic cell has 147 sites and one defect, 8.8 Å from its images. Its size is fixed, as are the atoms at its second interface, 14.7 Å away through the Cu and 9.6 Å on the other side. The perfect crystal's cell has 108 sites, and meshes that are about as dense. A learned potential proposed the defect's forms and the hops between them, some of several atoms at once, from 4.5 Å into the Cu, where heights are negative, to 1.0 Å beyond the interface. The guest wasn't tried on the sites of the TiN or inside that, where it may lie lower. An optimiser of ours then relaxed on r²SCAN's forces the forms that might be lowest, and the forms and saddles of the lowest routes, aiming at 0.03 eV/Å, on 6 k-points and with a Gaussian smearing of 0.25 eV. Those runs had no spin. Hops in which atoms pass from site to site in a ring round the cell were left out. Each relaxed hop was traced from end to end, in steps that move no atom by more than about 1 Å, so a short one may have no points but its ends and its top. No frequencies were calculated. Each energy is a single point on 35 k-points, with a search for lower electronic states, extrapolated from a smearing of 0.15 eV. There the program solves a few k-points and interpolates to the rest, and the search's trials take a coarser mesh. The other methods are such single points on r²SCAN's deciding structures, on 35 k-points, scaled to their own volume of Cu: PBEsol (480 eV, lengths × 0.9964) and RPBE (480 eV, lengths × 1.0269). Lengths, charges and moments are r²SCAN's. A route is a chain of hops that carries Zn on without end, at least partly along the named direction, and its migration barrier is its highest point over that defect's lowest form. A guest and its vacancy or extra atom travel together, within about half the cell's width, so routes on which they part are left out. Each activation energy counts from the lowest state in its own cell, so where the interface binds the mover it can have a higher one than the crystal and still carry more. An activation energy adds the cost of forming that defect from the lowest state of Zn in the same cell, with the host's atoms taken from or given to the perfect crystal.", "known_errors": "In random cases without a gap, a second search, twice as hard and on another potential, changed the easiest direction's value by 0.03 eV on average (2% of the mean value), and by over 0.1 eV in 4 of 32, and the other direction's by 0.02 eV on average (1% of the mean value), and by over 0.1 eV in 3 of 32. In tests, mostly of metals' grain boundaries, a new search in a cell of about twice the area changed the easiest direction's value by 0.15 eV on average (8% of the mean value), and by over 0.1 eV in 7 of 12, and the other direction's by 0.13 eV on average (6% of the mean value), and by over 0.1 eV in 3 of 11. One ordered boundary or interface at 0 K isn't a real one, which is more disordered and has many routes.", "lab_check": "This sort missed its lab check, of activation energies along wires' interfaces. Differences between liners or caps were off by 0.39 eV, or 128% of their measured size. Real liners and caps are often amorphous, and ours are crystals.", "clean_interface": {"method": "r²SCAN", "surface_cells_of_wire_and_partner": [4, 3], "angle_between_their_shortest_lattice_vectors_deg": 30.0, "wire_strain_percent": 0, "partner_principal_strains_percent": [-2.4, -2.4], "wire_thickness_A": 14.7, "partner_thickness_A": 9.6, "wire_atoms_in_a_full_layer": 12, "wire_atoms_added_at_the_interface": 0, "wires_outer_layers": [{"atoms": 12, "spacing_from_the_partners_first_layer_A": 2.27}], "pairs_across_the_interface": {"Cu-N": {"shortest_A": 3.52}, "Cu-Ti": {"shortest_A": 2.5, "within_3.5_A": {"pairs_per_nm2": 54.2, "mean_A": 2.87}}}, "work_of_separation_J_m2": 3.65, "work_of_parting_one_layer_within_the_wire_J_m2": 3.0, "found_by": "learned potentials' searches over translations and the number of the wire's atoms, with the lowest forms relaxed in r²SCAN. The orientation and termination were chosen, and the interface was kept sharp."}, "doubts": ["Some of these results are doubtful; see the notes after them."], "in_the_perfect_crystal": [{"defect": "Zn on a site", "searched": {"PET-MAD": {"starts": 5, "forms": 1}, "r²SCAN": {"forms": 1}}, "forms": [{"form": "A", "Zn": {"neighbours_A": {"Cu": [2.54, 2.54, 2.54, 2.54, 2.54, 2.54, 2.54, 2.54, 2.54, 2.55, 2.55, 2.55]}, "next_atom_beyond_those_A": 3.58, "Voronoi_volume_A3": 11.6, "from_the_nearest_Cu_site_A": 0.0, "Bader_charge_e": 0.24}, "over_the_lowest_form_eV": {"r²SCAN": 0.0}}], "lowest_form_over_the_lowest_state_of_Zn_here_eV": {"r²SCAN": 0.0, "PBEsol": 0.0, "RPBE": 0.0}}, {"defect": "Zn in place of Cu, with one Cu vacancy", "searched": {"PET-MAD": {"starts": 20, "forms": 8, "paths": 21}, "r²SCAN": {"forms": 8, "paths": 2, "further_tops_looked_at": 9}}, "forms": [{"form": "A", "Zn": {"neighbours_A": {"Cu": [2.5, 2.51, 2.51, 2.51, 2.53, 2.53, 2.56, 2.56, 2.57, 2.57, 2.6]}, "next_atom_beyond_those_A": 3.5, "Voronoi_volume_A3": 12.6, "from_the_nearest_Cu_site_A": 0.07, "Bader_charge_e": 0.24}, "emptiest_Cu_site_before_it_was_emptied": {"neighbours_A": {"Cu": [2.53, 2.53, 2.53, 2.53, 2.53, 2.53, 2.53, 2.53, 2.53, 2.53, 2.53, 2.53]}, "next_atom_beyond_those_A": 3.58, "Voronoi_volume_A3": 11.4}, "nearest_atom_to_that_site_now_A": 2.46, "Zn_to_that_A": 2.46, "over_the_lowest_form_eV": {"r²SCAN": 0.0}}, {"form": "B", "Zn": {"neighbours_A": {"Cu": [2.54, 2.54, 2.54, 2.54, 2.54, 2.54, 2.55, 2.55, 2.55, 2.55, 2.55, 2.55]}, "next_atom_beyond_those_A": 3.58, "Voronoi_volume_A3": 11.7, "from_the_nearest_Cu_site_A": 0.0, "Bader_charge_e": 0.24}, "emptiest_Cu_site_before_it_was_emptied": {"neighbours_A": {"Cu": [2.53, 2.53, 2.53, 2.53, 2.53, 2.53, 2.53, 2.53, 2.53, 2.53, 2.53, 2.53]}, "next_atom_beyond_those_A": 3.58, "Voronoi_volume_A3": 11.4}, "nearest_atom_to_that_site_now_A": 2.49, "Zn_to_that_A": 7.58, "over_the_lowest_form_eV": {"r²SCAN": 0.06}}, {"form": "C", "Zn": {"neighbours_A": {"Cu": [2.53, 2.54, 2.54, 2.54, 2.54, 2.54, 2.55, 2.55, 2.55, 2.55, 2.55, 2.55]}, "next_atom_beyond_those_A": 3.57, "Voronoi_volume_A3": 11.7, "from_the_nearest_Cu_site_A": 0.01, "Bader_charge_e": 0.24}, "emptiest_Cu_site_before_it_was_emptied": {"neighbours_A": {"Cu": [2.53, 2.53, 2.53, 2.53, 2.53, 2.53, 2.53, 2.53, 2.53, 2.53, 2.53, 2.53]}, "next_atom_beyond_those_A": 3.58, "Voronoi_volume_A3": 11.4}, "nearest_atom_to_that_site_now_A": 2.49, "Zn_to_that_A": 4.37, "over_the_lowest_form_eV": {"r²SCAN": 0.07}}], "lowest_form_over_the_lowest_state_of_Zn_here_eV": {"r²SCAN": 1.09, "PBEsol": 1.19, "RPBE": 0.95}, "main_hops": [{"hop": 1, "between_forms": ["A", "A"], "atoms_that_move_A": [["Zn", 2.39]], "Zn_at_the_top": {"neighbours_A": {"Cu": [2.34, 2.35, 2.35, 2.35, 2.73, 2.73, 2.74, 2.74]}, "next_atom_beyond_those_A": 3.32, "Voronoi_volume_A3": 14.5, "Bader_charge_e": 0.32}, "top_over_its_two_ends_eV": {"r²SCAN": [0.59, 0.59]}, "top_over_the_lowest_form_eV": {"r²SCAN": 0.59}}, {"hop": 2, "between_forms": ["A", "C"], "atoms_that_move_A": [["Cu", 2.46]], "Cu_at_the_top": {"neighbours_A": {"Cu": [2.33, 2.34, 2.34, 2.34, 2.72, 2.72, 2.72, 2.72]}, "next_atom_beyond_those_A": 3.27, "Voronoi_volume_A3": 14.4, "Bader_charge_e": 0.08}, "top_over_its_two_ends_eV": {"r²SCAN": [0.81, 0.74]}, "top_over_the_lowest_form_eV": {"r²SCAN": 0.81}}], "lowest_route_in_any_direction": {"hops_in_a_repeat": 7, "repeat_A": 2.53, "highest_hop": 2, "migration_barrier_eV": {"r²SCAN": 0.81, "PBEsol": 0.83, "RPBE": 0.7}}}, {"defect": "Zn as an interstitial, or on a site beside an interstitial Cu atom", "not_calculated": "The learned potential put this defect's forms, and any routes that it found, over 1 eV above another's."}], "at_the_interface": [{"defect": "Zn on a site", "searched": {"PET-MAD": {"starts": 20, "forms": 4}, "r²SCAN": {"forms": 4}}, "forms": [{"form": "A", "Zn": {"height_A": -1.1, "neighbours_A": {"Cu": [2.41, 2.41, 2.41, 2.59, 2.59, 2.6, 2.67, 2.67, 2.67], "Ti": [2.79, 2.79, 2.79]}, "next_atom_beyond_those_A": 3.62, "Voronoi_volume_A3": 12.5, "from_the_nearest_Cu_site_A": 0.03}, "over_the_lowest_form_eV": {"r²SCAN": 0.0}}, {"form": "B", "Zn": {"height_A": -3.21, "neighbours_A": {"Cu": [2.5, 2.51, 2.53, 2.53, 2.53, 2.55, 2.56, 2.56, 2.57, 2.57, 2.6, 2.61]}, "next_atom_beyond_those_A": 3.45, "Voronoi_volume_A3": 11.7, "from_the_nearest_Cu_site_A": 0.02, "Bader_charge_e": 0.23}, "over_the_lowest_form_eV": {"r²SCAN": 0.06}}, {"form": "C", "Zn": {"height_A": -3.22, "neighbours_A": {"Cu": [2.51, 2.51, 2.51, 2.54, 2.55, 2.55, 2.55, 2.55, 2.56, 2.57, 2.57, 2.57]}, "next_atom_beyond_those_A": 3.57, "Voronoi_volume_A3": 11.6, "from_the_nearest_Cu_site_A": 0.01, "Bader_charge_e": 0.23}, "over_the_lowest_form_eV": {"r²SCAN": 0.07}}], "lowest_form_over_the_lowest_state_of_Zn_here_eV": {"r²SCAN": 0.0, "PBEsol": 0.0, "RPBE": 0.0}}, {"defect": "Zn in place of Cu, with one Cu vacancy", "searched": {"PET-MAD": {"starts": 96, "forms": 68, "paths": 290}, "r²SCAN": {"forms": 26, "paths": 28, "further_tops_looked_at": 19}}, "forms": [{"form": "A", "Zn": {"height_A": -1.08, "neighbours_A": {"Cu": [2.47, 2.47, 2.5, 2.54, 2.55, 2.57, 2.68, 2.83], "Ti": [2.7, 2.71, 3.07]}, "next_atom_beyond_those_A": 3.43, "Voronoi_volume_A3": 13.9, "from_the_nearest_Cu_site_A": 0.47, "Bader_charge_e": -0.19}, "emptiest_Cu_site_before_it_was_emptied": {"height_A": -1.16, "neighbours_A": {"Cu": [2.4, 2.49, 2.53, 2.53, 2.54, 2.54, 2.54, 2.59, 2.66], "Ti": [2.5]}, "next_atom_beyond_those_A": 3.12, "Voronoi_volume_A3": 12.5}, "nearest_atom_to_that_site_now_A": 1.93, "Zn_to_that_A": 1.93, "over_the_lowest_form_eV": {"r²SCAN": 0.0}}, {"form": "B", "Zn": {"height_A": -1.12, "neighbours_A": {"Cu": [2.42, 2.42, 2.46, 2.55, 2.55, 2.58, 2.7, 2.71], "Ti": [2.73, 2.73, 2.89]}, "next_atom_beyond_those_A": 3.52, "Voronoi_volume_A3": 13.2, "from_the_nearest_Cu_site_A": 0.27, "Bader_charge_e": -0.23}, "emptiest_Cu_site_before_it_was_emptied": {"height_A": -1.16, "neighbours_A": {"Cu": [2.4, 2.49, 2.53, 2.53, 2.54, 2.54, 2.54, 2.59, 2.66], "Ti": [2.5]}, "next_atom_beyond_those_A": 3.12, "Voronoi_volume_A3": 12.5}, "nearest_atom_to_that_site_now_A": 1.96, "Zn_to_that_A": 2.92, "over_the_lowest_form_eV": {"r²SCAN": 0.04}}, {"form": "C", "Zn": {"height_A": -1.11, "neighbours_A": {"Cu": [2.48, 2.49, 2.49, 2.51, 2.53, 2.59, 2.7, 2.77], "Ti": [2.6, 2.83]}, "next_atom_beyond_those_A": 3.32, "Voronoi_volume_A3": 14.0, "from_the_nearest_Cu_site_A": 0.52, "Bader_charge_e": -0.16}, "emptiest_Cu_site_before_it_was_emptied": {"height_A": -1.16, "neighbours_A": {"Cu": [2.4, 2.49, 2.53, 2.53, 2.54, 2.54, 2.54, 2.59, 2.66], "Ti": [2.5]}, "next_atom_beyond_those_A": 3.12, "Voronoi_volume_A3": 12.5}, "nearest_atom_to_that_site_now_A": 1.97, "Zn_to_that_A": 2.22, "over_the_lowest_form_eV": {"r²SCAN": 0.04}}, {"form": "D", "Zn": {"height_A": -1.11, "neighbours_A": {"Cu": [2.47, 2.47, 2.51, 2.54, 2.57, 2.59, 2.63, 2.75], "Ti": [2.61, 2.84]}, "next_atom_beyond_those_A": 3.26, "Voronoi_volume_A3": 13.9, "from_the_nearest_Cu_site_A": 0.46, "Bader_charge_e": -0.15}, "emptiest_Cu_site_before_it_was_emptied": {"height_A": -1.16, "neighbours_A": {"Cu": [2.4, 2.49, 2.53, 2.53, 2.54, 2.54, 2.54, 2.59, 2.66], "Ti": [2.5]}, "next_atom_beyond_those_A": 3.12, "Voronoi_volume_A3": 12.5}, "nearest_atom_to_that_site_now_A": 1.98, "Zn_to_that_A": 2.28, "over_the_lowest_form_eV": {"r²SCAN": 0.06}}, {"form": "E", "Zn": {"height_A": -1.13, "neighbours_A": {"Cu": [2.45, 2.5, 2.53, 2.53, 2.55, 2.58, 2.61, 2.64, 2.69], "Ti": [2.62, 2.86]}, "next_atom_beyond_those_A": 3.15, "Voronoi_volume_A3": 12.8, "from_the_nearest_Cu_site_A": 0.39, "Bader_charge_e": -0.12}, "emptiest_Cu_site_before_it_was_emptied": {"height_A": -1.16, "neighbours_A": {"Cu": [2.4, 2.49, 2.53, 2.53, 2.54, 2.54, 2.54, 2.59, 2.66], "Ti": [2.5]}, "next_atom_beyond_those_A": 3.12, "Voronoi_volume_A3": 12.5}, "nearest_atom_to_that_site_now_A": 1.94, "Zn_to_that_A": 3.8, "over_the_lowest_form_eV": {"r²SCAN": 0.15}}, {"form": "F", "Zn": {"height_A": -1.27, "neighbours_A": {"Cu": [2.44, 2.44, 2.47, 2.5, 2.54, 2.54, 2.61, 2.65, 2.68], "Ti": [2.54]}, "next_atom_beyond_those_A": 3.37, "Voronoi_volume_A3": 12.7, "from_the_nearest_Cu_site_A": 0.31, "Bader_charge_e": -0.01}, "emptiest_Cu_site_before_it_was_emptied": {"height_A": -1.16, "neighbours_A": {"Cu": [2.4, 2.49, 2.53, 2.53, 2.54, 2.54, 2.54, 2.59, 2.66], "Ti": [2.5]}, "next_atom_beyond_those_A": 3.12, "Voronoi_volume_A3": 12.5}, "nearest_atom_to_that_site_now_A": 1.99, "Zn_to_that_A": 4.91, "over_the_lowest_form_eV": {"r²SCAN": 0.22}}], "main_hops": [{"hop": 1, "between_forms": ["E", "D"], "atoms_that_move_A": [["Zn", 1.92], ["Cu", 1.82]], "Zn_at_the_top": {"height_A": -1.17, "neighbours_A": {"Cu": [2.42, 2.45, 2.49, 2.5, 2.54, 2.64, 2.65, 2.74], "Ti": [2.59, 2.93]}, "next_atom_beyond_those_A": 3.15, "Voronoi_volume_A3": 13.5, "Bader_charge_e": -0.12}, "top_over_its_two_ends_eV": {"r²SCAN": [0.41, 0.5]}, "top_over_the_lowest_form_eV": {"r²SCAN": 0.56}}, {"hop": 2, "between_forms": ["E", "one that isn't listed"], "atoms_that_move_A": [["Cu", 2.56]], "Cu_at_the_top": {"height_A": -1.06, "neighbours_A": {"Cu": [2.33, 2.39, 2.41, 2.61, 2.84], "Ti": [2.57, 2.67]}, "next_atom_beyond_those_A": 3.03, "Voronoi_volume_A3": 15.0, "Bader_charge_e": -0.39}, "top_over_the_lowest_form_eV": {"r²SCAN": 0.57}}, {"hop": 3, "between_forms": ["F", "one that isn't listed"], "atoms_that_move_A": [["Cu", 1.85], ["Cu", 1.81]], "Cu_at_the_top": {"height_A": -1.04, "neighbours_A": {"Cu": [2.38, 2.39, 2.42, 2.5, 2.53, 2.68, 2.88], "Ti": [2.59, 2.72]}, "next_atom_beyond_those_A": 3.12, "Voronoi_volume_A3": 13.7, "Bader_charge_e": -0.35}, "top_over_the_lowest_form_eV": {"r²SCAN": 0.57}}, {"hop": 4, "between_forms": ["one that isn't listed", "B"], "atoms_that_move_A": [["Cu", 1.77], ["Cu", 1.57], ["Cu", 1.35], ["Cu", 1.12], ["Cu", 1.03], ["Cu", 0.91], ["Cu", 0.82]], "Cu_at_the_top": {"height_A": -1.04, "neighbours_A": {"Cu": [2.35, 2.37, 2.37, 2.74, 2.87], "Ti": [2.57, 2.63]}, "next_atom_beyond_those_A": 3.13, "Voronoi_volume_A3": 15.3, "Bader_charge_e": -0.41}, "top_over_the_lowest_form_eV": {"r²SCAN": 0.59}}, {"hop": 5, "between_forms": ["F", "D"], "atoms_that_move_A": [["Cu", 2.57]], "Cu_at_the_top": {"height_A": -1.07, "neighbours_A": {"Cu": [2.31, 2.39, 2.4, 2.64, 2.74], "Ti": [2.61, 2.62]}, "next_atom_beyond_those_A": 3.14, "Voronoi_volume_A3": 15.1, "Bader_charge_e": -0.39}, "top_over_its_two_ends_eV": {"r²SCAN": [0.37, 0.53]}, "top_over_the_lowest_form_eV": {"r²SCAN": 0.59}}], "lowest_route_along_[-101]": {"hops_in_a_repeat": 16, "repeat_A": {"[-101]": 2.53, "[1-21]": 4.38}, "highest_hop": 5, "migration_barrier_eV": {"r²SCAN": 0.59, "PBEsol": 0.59, "RPBE": 0.48}}, "lowest_route_along_[1-21]": {"hops_in_a_repeat": 16, "repeat_A": {"[-101]": 2.53, "[1-21]": 4.38}, "highest_hop": 5, "migration_barrier_eV": {"r²SCAN": 0.59, "PBEsol": 0.59, "RPBE": 0.48}}}, {"defect": "Zn as an interstitial, or on a site beside an interstitial Cu atom", "no_result": "No form of it was relaxed at the interface in an otherwise unchanged host."}], "result": {"in the perfect crystal": {"carried_in_r²SCAN_by": "Zn in place of Cu, with one Cu vacancy", "activation_energy_eV": {"r²SCAN": 1.91, "PBEsol": 2.01, "RPBE": 1.64}}, "along [-101]": {"carried_in_r²SCAN_by": "Zn in place of Cu, with one Cu vacancy", "activation_energy_eV": {"r²SCAN": 1.44, "PBEsol": 1.55, "RPBE": 1.28}}, "along [1-21]": {"carried_in_r²SCAN_by": "Zn in place of Cu, with one Cu vacancy", "activation_energy_eV": {"r²SCAN": 1.44, "PBEsol": 1.55, "RPBE": 1.28}}, "segregation_energy_eV_negative_if_bound": {"r²SCAN": -0.08, "PBEsol": -0.07, "RPBE": -0.07}, "easiest_top_over_the_lowest_state_in_the_perfect_crystal_eV": {"r²SCAN": 1.36, "PBEsol": 1.48, "RPBE": 1.21}, "easiest_direction_less_the_perfect_crystal_eV": {"r²SCAN": -0.47, "PBEsol": -0.46, "RPBE": -0.36}, "agreement": "The methods agree on the sign. In r²SCAN, PBEsol and RPBE the activation energy is lower along the interface. They span 0.11 eV, or 23% of the largest.", "with_the_segregation_energy_counted": {"about": "That difference plus the segregation energy is the change in the activation energy of the flux of Zn, while it's dilute and in equilibrium with the perfect crystal. A strongly bound one soon fills its sites, and then gains less.", "easiest_direction_less_the_perfect_crystal_eV": {"r²SCAN": -0.54, "PBEsol": -0.53, "RPBE": -0.44}, "agreement": "The methods agree on the sign. In r²SCAN, PBEsol and RPBE that flux has a lower activation energy along the interface. They span 0.10 eV, or 19% of the largest."}, "log10_rates": {"about": "The common logarithm of (kT/h) exp(−E/kT), per second, with that activation energy as E. The prefactor is assumed, and entropies and correlation are left out, so it may be off by a few powers of ten.", "at_100_C": {"easiest direction": {"r²SCAN": -6.6, "PBEsol": -8.0, "RPBE": -4.4, "spread": 3.6}, "perfect crystal": {"r²SCAN": -12.9, "PBEsol": -14.3, "RPBE": -9.3, "spread": 5.0}}, "at_400_C": {"easiest direction": {"r²SCAN": 2.4, "PBEsol": 1.5, "RPBE": 3.6, "spread": 2.1}, "perfect crystal": {"r²SCAN": -1.2, "PBEsol": -1.9, "RPBE": 0.9, "spread": 2.8}}}}, "structures": {"of": "Zn in place of Cu, with one Cu vacancy, at the interface, relaxed in r²SCAN", "cell_A": [[7.5849, 4.3791, 0.0], [-7.5849, 4.3791, 0.0], [0.0, 0.0, 24.2582]], "interface_at_z_A": 12.13, "symbols": "N N N Ti Ti Ti N N N Ti Ti Ti N N N Ti Ti Ti Cu Cu Cu Cu Cu Cu Cu Cu Cu Cu Cu Cu Ti Ti Ti N N N Ti Ti Ti N N N Ti Ti Ti Ti Ti Ti N N N Ti Ti Ti N N N Ti Ti Ti Ti Ti Ti N N N Ti Ti Ti N N N Ti Ti Ti Cu Cu Cu Cu Cu Cu Cu Cu Cu Cu Cu Cu Cu Cu Cu Cu Cu Cu Cu Cu Cu Cu Cu Cu Cu Cu Cu Cu Cu Cu Cu Cu Cu Cu Cu Cu Cu Cu Cu Cu Cu Cu Cu Cu Cu Cu Cu Cu Cu Cu Cu Cu Cu Cu Cu Cu Cu Cu Cu Cu Cu Cu Cu Cu Cu Cu Cu Cu Cu Cu Zn", "lowest_form_A": [[-1.7, 2.94, 19.38], [0.83, 1.48, 19.42], [3.36, 0.02, 19.42], [2.54, 1.51, 20.56], [-2.52, 4.37, 20.56], [-0.04, 2.94, 20.56], [-4.22, 7.32, 19.38], [-1.7, 5.86, 19.42], [0.83, 4.4, 19.42], [0.01, 5.89, 20.56], [-5.05, 8.75, 20.56], [-2.57, 7.32, 20.56], [0.83, 7.32, 19.38], [3.36, 5.86, 19.42], [5.89, 4.4, 19.42], [5.06, 5.89, 20.56], [0.01, 8.75, 20.56], [2.49, 7.32, 20.56], [0.97, 2.94, 22.84], [2.03, 0.63, 22.84], [4.56, 0.86, 22.84], [-1.7, 2.94, 22.77], [-1.56, 7.32, 22.84], [-0.5, 5.01, 22.84], [2.03, 5.24, 22.84], [-4.22, 7.32, 22.77], [3.5, 7.32, 22.84], [4.56, 5.01, 22.84], [7.08, 5.24, 22.84], [0.83, 7.32, 22.77], [2.52, 1.52, 13.26], [-2.52, 4.38, 13.26], [-0.02, 2.98, 13.31], [-0.86, 1.49, 14.4], [1.65, 0.05, 14.39], [1.67, 2.96, 14.44], [3.36, 0.04, 15.64], [-1.7, 2.96, 15.66], [0.82, 1.49, 15.62], [-0.01, 0.03, 16.9], [-0.01, 2.95, 16.91], [2.51, 1.49, 16.91], [1.67, 2.94, 18.18], [-0.85, 1.48, 18.18], [1.68, 0.03, 18.18], [-0.02, 5.91, 13.26], [-5.05, 8.76, 13.26], [-2.56, 7.34, 13.26], [-3.38, 5.86, 14.41], [-0.86, 4.43, 14.43], [-0.86, 7.36, 14.4], [0.83, 4.42, 15.64], [-4.23, 7.33, 15.65], [-1.7, 5.87, 15.64], [-2.54, 4.41, 16.91], [-2.54, 7.33, 16.91], [-0.01, 5.88, 16.91], [-0.86, 7.32, 18.18], [-3.38, 5.86, 18.18], [-0.85, 4.41, 18.18], [5.03, 5.9, 13.3], [-0.02, 8.81, 13.1], [2.49, 7.35, 13.26], [1.67, 5.87, 14.4], [4.2, 4.42, 14.43], [4.18, 7.34, 14.43], [5.9, 4.42, 15.62], [0.82, 7.34, 15.62], [3.35, 5.88, 15.64], [2.52, 4.41, 16.91], [2.51, 7.33, 16.91], [5.04, 5.87, 16.91], [4.2, 7.32, 18.18], [1.68, 5.86, 18.18], [4.21, 4.41, 18.18], [2.15, 2.13, 0.66], [3.39, -0.03, 0.66], [0.83, -0.04, 0.66], [-0.39, 2.18, 0.66], [3.42, 1.38, 2.73], [2.15, 3.56, 2.73], [-0.38, 3.57, 2.73], [0.89, 1.38, 2.73], [-0.35, 0.6, 4.81], [-1.61, 2.79, 4.8], [0.91, 2.79, 4.8], [2.18, 0.6, 4.81], [0.94, -0.18, 6.89], [-0.32, 2.01, 6.87], [2.19, 2.02, 6.86], [3.48, -0.18, 6.86], [-0.28, 3.4, 8.92], [0.96, 1.22, 8.98], [3.45, 1.26, 8.91], [2.23, 3.44, 8.93], [1.1, 2.59, 11.06], [2.26, 0.37, 11.02], [-0.38, 6.51, 0.66], [0.86, 4.35, 0.66], [-1.69, 4.34, 0.66], [-2.92, 6.56, 0.66], [0.89, 5.76, 2.73], [-0.38, 7.94, 2.73], [-2.91, 7.95, 2.73], [-1.64, 5.76, 2.72], [-2.88, 4.98, 4.79], [-4.15, 7.17, 4.8], [-1.62, 7.17, 4.8], [-0.35, 4.99, 4.79], [-1.58, 4.21, 6.85], [-2.86, 6.39, 6.86], [-0.32, 6.4, 6.85], [0.94, 4.21, 6.86], [-2.82, 7.78, 8.94], [-1.55, 5.62, 8.9], [0.94, 5.64, 8.91], [-0.29, 7.83, 8.97], [-1.42, 7.0, 11.02], [-0.29, 4.73, 11.02], [-2.86, 4.99, 10.91], [-4.08, 7.1, 11.06], [4.68, 6.51, 0.65], [5.92, 4.34, 0.66], [3.36, 4.33, 0.66], [2.14, 6.56, 0.66], [5.95, 5.76, 2.73], [4.68, 7.94, 2.73], [2.15, 7.95, 2.73], [3.42, 5.76, 2.72], [2.18, 4.98, 4.79], [0.92, 7.17, 4.8], [3.45, 7.17, 4.79], [4.71, 4.98, 4.8], [3.47, 4.2, 6.86], [2.22, 6.39, 6.86], [4.74, 6.39, 6.86], [6.0, 4.2, 6.88], [2.25, 7.78, 8.94], [3.53, 5.61, 8.92], [6.02, 5.6, 8.94], [4.79, 7.82, 8.92], [3.67, 7.01, 11.03], [4.84, 4.73, 11.04], [2.21, 4.97, 10.91], [1.0, 7.06, 11.05], [-1.44, 2.54, 11.05]], "top_of_the_easiest_route_A": [[-1.7, 2.94, 19.38], [0.83, 1.48, 19.42], [3.36, 0.02, 19.42], [2.54, 1.51, 20.56], [-2.52, 4.37, 20.56], [-0.04, 2.94, 20.56], [-4.22, 7.32, 19.38], [-1.7, 5.86, 19.42], [0.83, 4.4, 19.42], [0.01, 5.89, 20.56], [-5.05, 8.75, 20.56], [-2.57, 7.32, 20.56], [0.83, 7.32, 19.38], [3.36, 5.86, 19.42], [5.89, 4.4, 19.42], [5.06, 5.89, 20.56], [0.01, 8.75, 20.56], [2.49, 7.32, 20.56], [0.97, 2.94, 22.84], [2.03, 0.63, 22.84], [4.56, 0.86, 22.84], [-1.7, 2.94, 22.77], [-1.56, 7.32, 22.84], [-0.5, 5.01, 22.84], [2.03, 5.24, 22.84], [-4.22, 7.32, 22.77], [3.5, 7.32, 22.84], [4.56, 5.01, 22.84], [7.08, 5.24, 22.84], [0.83, 7.32, 22.77], [2.55, 1.5, 13.26], [-2.51, 4.37, 13.26], [-0.03, 2.98, 13.32], [-0.84, 1.48, 14.41], [1.69, 0.03, 14.41], [1.68, 2.94, 14.42], [3.37, 0.02, 15.63], [-1.69, 2.94, 15.65], [0.84, 1.48, 15.64], [-0.0, 0.02, 16.91], [-0.0, 2.94, 16.92], [2.53, 1.48, 16.91], [1.67, 2.94, 18.19], [-0.85, 1.48, 18.18], [1.68, 0.02, 18.18], [0.01, 5.9, 13.27], [-5.03, 8.76, 13.27], [-2.54, 7.31, 13.19], [-3.36, 5.85, 14.41], [-0.85, 4.43, 14.44], [-0.85, 7.34, 14.39], [0.85, 4.41, 15.65], [-4.21, 7.32, 15.64], [-1.69, 5.86, 15.63], [-2.53, 4.4, 16.91], [-2.53, 7.32, 16.91], [-0.0, 5.87, 16.91], [-0.86, 7.32, 18.18], [-3.38, 5.86, 18.18], [-0.85, 4.4, 18.18], [5.06, 5.87, 13.27], [0.03, 8.81, 13.2], [2.48, 7.32, 13.25], [1.69, 5.86, 14.42], [4.23, 4.39, 14.42], [4.2, 7.32, 14.42], [5.91, 4.4, 15.62], [0.84, 7.33, 15.63], [3.37, 5.86, 15.64], [2.53, 4.4, 16.91], [2.52, 7.32, 16.91], [5.05, 5.86, 16.91], [4.2, 7.32, 18.18], [1.68, 5.86, 18.18], [4.21, 4.4, 18.18], [2.1, 2.17, 0.66], [3.35, 0.0, 0.66], [0.79, -0.01, 0.66], [-0.44, 2.22, 0.66], [3.34, 1.44, 2.73], [2.07, 3.62, 2.73], [-0.46, 3.63, 2.73], [0.8, 1.44, 2.72], [-0.47, 0.7, 4.8], [-1.74, 2.89, 4.81], [0.79, 2.88, 4.79], [2.06, 0.69, 4.78], [0.79, -0.06, 6.83], [-0.5, 2.13, 6.87], [2.04, 2.14, 6.84], [3.32, -0.05, 6.87], [-0.5, 3.56, 8.93], [0.76, 1.35, 8.88], [3.26, 1.41, 8.93], [2.04, 3.59, 8.91], [1.95, 0.52, 11.0], [-1.4, -0.46, 11.06], [-1.72, 2.71, 11.11], [-0.42, 6.55, 0.66], [0.82, 4.38, 0.66], [-1.74, 4.37, 0.66], [-2.96, 6.6, 0.66], [0.81, 5.82, 2.72], [-0.46, 8.01, 2.73], [-2.99, 8.02, 2.73], [-1.72, 5.82, 2.72], [-3.0, 5.08, 4.8], [-4.26, 7.27, 4.8], [-1.74, 7.27, 4.8], [-0.47, 5.07, 4.78], [-1.74, 4.35, 6.87], [-3.02, 6.53, 6.89], [-0.49, 6.51, 6.83], [0.78, 4.32, 6.84], [-3.02, 7.97, 9.0], [-1.77, 5.82, 8.96], [0.72, 5.77, 8.9], [-0.46, 7.95, 8.88], [-0.69, 4.93, 11.03], [-3.11, 5.24, 11.0], [-4.36, 7.27, 11.06], [4.63, 6.55, 0.66], [5.88, 4.38, 0.66], [3.32, 4.37, 0.66], [2.09, 6.6, 0.66], [5.87, 5.82, 2.74], [4.6, 8.01, 2.73], [2.07, 8.01, 2.73], [3.34, 5.82, 2.72], [2.06, 5.07, 4.78], [0.8, 7.26, 4.78], [3.33, 7.26, 4.8], [4.59, 5.08, 4.81], [3.31, 4.33, 6.87], [2.05, 6.51, 6.84], [4.58, 6.52, 6.9], [5.84, 4.33, 6.89], [2.04, 7.94, 8.9], [3.26, 5.79, 8.92], [5.82, 5.73, 9.04], [4.62, 7.99, 8.94], [3.42, 7.32, 10.96], [4.19, 5.07, 11.06], [1.77, 5.07, 10.99], [0.73, 7.2, 11.04], [0.79, 2.68, 10.93]]}, "notes_on_the_results": {"doubts": ["For Zn in place of Cu, with one Cu vacancy, at the interface: in this narrow cell it can travel through its periodic image, by a closed row of displaced atoms or by leaving a part of itself behind, which is no lone defect's route. Such forms, and the hops whose proposed paths do so, were set aside. "]}, "run_times": ["search for forms and paths on the learned potential PET-MAD, 37 runs (107 to 148 atoms): 2 to 2,328 s each on 8 vCPUs (AMD EPYC, AMD EPYC 9755, Intel Xeon).", "search for forms and paths on the learned potential PET-MAD, 6 runs (146 to 148 atoms): 2 to 1,779 s each on 16 vCPUs (AMD EPYC, AMD EPYC 9755, Intel Xeon).", "force constants on the learned potential PET-MAD, from which DFT's optimiser starts, 72 runs (146 to 148 atoms): 41 to 129 s each on 8 vCPUs (AMD EPYC, AMD EPYC 9755, Intel Xeon).", "r²SCAN relaxations of forms, paths and saddles in the DFT code, 27 runs (107 to 148 atoms): 97 to 1,904 s each on 8 vCPUs (AMD EPYC, AMD EPYC 9755, Intel Xeon).", "r²SCAN relaxations of forms, paths and saddles in the DFT code, 76 runs (146 to 148 atoms): 10 to 65 s each on one H100.", "r²SCAN single point, with a search for lower electronic states, in the DFT code, 20 runs (107 to 147 atoms): 36 to 72 s each on one H100.", "PBEsol stresses of the perfect crystal, for its lattice, in the DFT code (1 atoms): 4 s on 16 vCPUs (AMD EPYC).", "PBEsol single point, with a search for lower electronic states, in the DFT code (147 atoms): 825 s on 16 vCPUs (Intel Xeon 6975P-C).", "RPBE stresses of the perfect crystal, for its lattice, in the DFT code (1 atoms): 5 s on 16 vCPUs (AMD EPYC).", "RPBE single point, with a search for lower electronic states, in the DFT code (147 atoms): 1,077 s on 16 vCPUs (Intel Xeon 6975P-C).", "PBEsol single point, with a search for lower electronic states, in the DFT code, 9 runs (107 to 146 atoms): 22 to 42 s each on one H100.", "RPBE single point, with a search for lower electronic states, in the DFT code, 9 runs (107 to 146 atoms): 24 to 45 s each on one H100.", "r²SCAN single point, with a search for lower electronic states, in the DFT code (147 atoms): 46 s on one H200.", "PBEsol single point, with a search for lower electronic states, in the DFT code (147 atoms): 26 s on one H200.", "RPBE single point, with a search for lower electronic states, in the DFT code (147 atoms): 28 s on one H200.", "r²SCAN single point, with a search for lower electronic states, in the DFT code (108 atoms): 789 s on 16 vCPUs (AMD EPYC 9755)."]}